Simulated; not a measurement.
{"formula": "La3Mg7In2", "space_group": "R-3m", "property": "orbital make-up of the electronic states", "method": {"name": "r²SCAN, with Löwdin's projections of the states", "program": "our DFT code", "known_error": "In our tests on 61 crystals, our DFT code and VASP agreed within 0.05 eV on a centre and 1 point on a share nine times in ten, but another choice of orbitals often changes a share by 10 to 60% of itself, and typically moves a centre by 0.1 eV, or by 0.3 for an early metal's d and 0.7 for a metal's p."}, "notes": ["Our DFT code projects the states on free atoms' orbitals, made orthogonal by Löwdin's method, and our own script averages over energy, so counts and shares are approximate.", "A shell's centre is the mean energy of the middle 80% of its filled states, over all its element's atoms, and its marks are the means around their 10% and 90% points. Its count includes its share of the bonds, so a formally empty shell has one too.", "Energies are from the Fermi level, and states are counted down to −12 eV, or −17 for La 5d, In 5s and In 5p. A shell may have gaps between its marks, so its centre is a mean and needn't be a level. Weight in a distant band can pull a mark far out, and the centre too.", "Densities of states are of both spins, and are converged to about 5%, except beside narrow peaks and in dips. Those at the Fermi level are averaged over about 0.1 eV, so beside a steep edge they take in its tail.", "The rest of the states lies in shells that aren't named, such as most elements' outer s, or in no orbital, as between the atoms. Most metals' empty p shells aren't projected on, so their neighbours' counts and shares take in part of that weight.", "The d shell of La is wide enough to take in part of the neighbours' states, so its weight in the filled states and at the Fermi level can be too high.", "The f shell of La is empty in the free atom, so its count is mixed in from other states, and its weight in the filled states and at the Fermi level depends much on the projection.", "These states are calculated without spin–orbit coupling, which would split In 5p."], "structure": {"cell": {"a": 6.183, "c": 29.538}, "sites": [["La", "3a", 0, 0, 0], ["La", "6c", 0, 0, 0.1448], ["Mg", "3b", 0, 0, 0.5], ["Mg", "18h", 0.1651, 0.8349, 0.2522], ["In", "6c", 0, 0, 0.3343]], "relaxed_in": "r²SCAN", "starting_structure": "a calculated one from the Alexandria database"}, "values": {"filled_shells": {"La 5d": {"electrons_per_atom": 2.6, "centre_eV": -1.15, "lower_mark_eV": -3.4, "upper_mark_eV": -0.2}, "La 4f": {"electrons_per_atom": 0.1, "centre_eV": -0.78, "lower_mark_eV": -2.5, "upper_mark_eV": -0.1}, "In 5s": {"electrons_per_atom": 1.5, "centre_eV": -5.44, "lower_mark_eV": -7.4, "upper_mark_eV": -1.7}, "In 5p": {"electrons_per_atom": 2.9, "centre_eV": -2.21, "lower_mark_eV": -5.1, "upper_mark_eV": -0.4}}, "states_at_the_fermi_level_per_eV_per_atom": 0.83, "mean_states_per_eV_per_atom_in_ranges_from_the_fermi_level": {"−1.5 to 0 eV": 0.68, "−0.3 to 0 eV": 0.71, "0 to 0.3 eV": 0.87, "0 to 1.5 eV": 0.9}, "shares_at_the_fermi_level_percent": {"La 5d": 56, "In 5p": 12, "La 4f": 4, "In 5s": 1, "the rest": 28}, "states_at_the_fermi_level_per_eV_per_atom_of_its_element": {"La 5d": 1.85, "La 4f": 0.12, "In 5s": 0.049, "In 5p": 0.59}}, "ground_state": {"method": "r²SCAN", "program": "our DFT code", "energy_above_hull_meV_per_atom": 100, "magnetic_order": "none"}, "notes_on_the_results": {"notes": ["Within 1.5 eV of the Fermi level the density of states, per eV and atom and averaged over about 0.1 eV, is highest (2.77) at the upper end of that range. Within 1.5 eV of the Fermi level it is lowest (0.49) at −1.05 eV."]}, "run_times": {"this_property": ["Our DFT code, r²SCAN single point with density of states (12 atoms, 7×7×7 k-mesh, 13×13×13 k-mesh for the density of states): 35 s on 16 vCPUs (AMD EPYC)."]}}